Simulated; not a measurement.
{"formula": "Ca3Fe2(SeO3)6", "space_group": "R-3c", "property": "band gap and magnetic moments under pressure", "method": {"name": "r²SCAN+U (U = 2.5 eV on Fe), from cells of slightly less and more volume with the shape and atoms relaxed, at 0 K", "program": "dft", "known_error": "In our tests of r²SCAN on nine mostly stiff crystals without moments, the gap's dE/d ln V was on average 1.0 eV from the measured one and its dE/dP 7 meV per GPa, though a soft crystal's error per GPa can be many times that, and those tests say nothing of a magnet's slopes."}, "notes": ["The remaining notes are on the crystal's structure and ground state.", "In our tests on oxides, the gap in r²SCAN with a U missed measured ones by 0.5 eV on average, and was about as often too wide as too narrow.", "r²SCAN+U can choose the wrong magnetic order, or give one to a crystal that really has none."], "caution": "Some of these results are doubtful; see the notes after them.", "structure": {"cell": {"a": 8.537, "c": 39.223}, "sites": [["Ca", "18e", 0.4104, 0, 0.25], ["Fe", "6a", 0, 0, 0.25], ["Fe", "6b", 0, 0, 0], ["Se", "36f", 0.0106, 0.2967, 0.803], ["O", "36f", 0.0612, 0.2295, 0.3913], ["O", "36f", 0.0624, 0.2102, 0.0313], ["O", "36f", 0.0968, 0.221, 0.2192]], "relaxed_in": "r²SCAN+U (U = 2.5 eV on Fe)", "starting_structure": "a calculated one from the Materials Project"}, "values": {"gap_slope_with_pressure_meV_per_GPa": -5.6, "gap_slope_with_log_volume_eV": 0.3, "least_direct_gap_slope_with_log_volume_eV": -0.29, "log_moment_slope_with_log_volume": 0.0, "hydrostatic_bulk_modulus_GPa": 54.1}, "ground_state": {"method": "r²SCAN+U", "program": "dft", "energy_above_hull_meV_per_atom": 0, "band_gap_eV": 2.48, "magnetic_order": "ferrimagnetic"}, "notes_on_the_results": {"notes": ["With 2% less and more volume (steps of 0.02 in ln V), and the shape and atoms relaxed, in the same magnetic order, the pressure changes by +1.15 and −1.02 GPa, which is a bulk modulus of 54.1 GPa. Each 1% of volume changes a by 0.16% and c by 0.68%.", "The r²SCAN+U gap changes by −7 meV when squeezed and by +5 meV when stretched, so dE/d ln V is 0.30 eV and dE/dP is −5.6 meV per GPa.", "The least direct gap changes by +6 meV when squeezed and by −6 meV when stretched, so its dE/d ln V is −0.29 eV and its dE/dP is 5.4 meV per GPa.", "The integral of the spin density's size, which is 0.34 μB per atom, changes by −0.01% when squeezed and by 0.00% when stretched, so d ln m/d ln V is 0.00.", "A slope of under 1 eV in the volume is within the method's error, so even its sign is unsure.", "The remaining notes are on the crystal's structure and ground state.", "Its opposed Fe moments are equal, as in an antiferromagnet, and it counts as ferrimagnetic only because no symmetry relates their sites."]}, "run_times": {"this_property": ["r²SCAN+U relaxation in a fixed cell, 5 runs (58 atoms, 49 k-points, spin-polarised): from 43 s (3 steps) to 3.4 min (5 steps) on 16 vCPUs, summing to 7.2 min.", "r²SCAN+U single point with band energies, 3 runs (58 atoms, 49 k-points, spin-polarised): from 49 s (bands at 18 k-points) to 2.7 min (bands at 28 k-points) on 16 vCPUs, summing to 4.5 min.", "Together these used 3.1 vCPU-hours."]}}